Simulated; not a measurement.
{"formula": "SrTcF6", "space_group": "R-3m", "property": "refractive index and optical absorption", "method": {"name": "r²SCAN by independent particles, moved to HSE06's gap, without excitons, local fields, phonons or spin–orbit coupling", "program": "dft", "known_error": "We have no test on magnets, and in our tests on 54 other crystals with direct gaps over 1.2 eV, it missed the refractive index measured below the gap by 3% on average."}, "notes": ["In a magnet one shift for all transitions is crude, and those within an ion's own shell, which colour many such crystals, are missing.", "The onsets share the error of HSE06's gap. In our one test on a magnet of a 4d or 5d metal HSE06's gap was about 2 eV wider than the measured one, and in 44 magnetic insulators of 3d metals it missed by 0.7 eV on average.", "Coordinates of k are in the reciprocal axes of the conventional cell.", "The remaining notes are on the crystal's structure and ground state.", "r²SCAN can choose the wrong magnetic order, or give one to a crystal that really has none."], "caution": "The crystal's structure or ground state is in some doubt; see the notes after the results.", "values": {"refractive_index_at_long_wavelengths": 1.61, "electronic_permittivity": 2.58, "refractive_index_at_589_nm": 1.62, "refractive_index_at_589_nm_by_polarisation": {"across c": 1.61, "along c": 1.65}, "birefringence_at_long_wavelengths": 0.047, "birefringence_at_589_nm": 0.049, "abbe_number": 59, "onset_of_direct_absorption_at_1_per_μm_eV": 5.91, "onset_above_band_gap_eV": 1.6, "onset_of_direct_absorption_at_10_per_μm_eV": 6.97, "direct_absorption_at_589_nm_per_μm": 0, "efficiency_of_an_ideal_solar_cell_0.5_μm_thick_by_direct_absorption_percent": 0.0}, "structure": {"cell": {"a": 7.225, "c": 7.112}, "sites": [["Sr", "3a", 0, 0, 0], ["Tc", "3b", 0, 0, 0.5], ["F", "18h", 0.1208, 0.8792, 0.6703]], "relaxed_in": "r²SCAN", "starting_structure": "a calculated one from the Alexandria database"}, "ground_state": {"method": "r²SCAN", "program": "dft", "energy_above_hull_meV_per_atom": 7, "magnetic_order": "ferromagnetic", "kind_of_order_is_decided_in_this_method": false}, "notes_on_the_results": {"notes": ["Every transition is moved up by 1.63 eV, which makes the least direct gap 5.76 eV, as in HSE06. The band gap in HSE06 is 4.31 eV, and without a phonon or the flip of a spin nothing is absorbed between the two.", "The transition across r²SCAN's least direct gap, at the zone-boundary point k = (0.5, 0.5, 0), is forbidden or nearly so: its Kane energy 2|p|²/m is under 0.01 eV. No transition at that point up to 3.0 eV higher has a mean Kane energy of 1 eV.", "The polarisations' onsets lie close together: their spread, from where one reaches 1 per μm to where all do, is 0.02 eV.", "Up to 13 eV, the mean ε₂, smoothed by 0.1 eV, has peaks of 2.4 at 8.1 eV, 2.9 at 9.4 eV and 3.4 at 10.3 eV.", "The remaining notes are on the crystal's structure and ground state.", "The crystal's relaxation began in space group C2/m with 8 atoms in the primitive cell, and ended within 0.03 Å of the higher symmetry of space group R-3m.", "The crystal lies 7 meV per atom above another structure of this formula, one built by analogy with a form of BaIrF₆, in space group R-3.", "The magnetic order is undecided, since the lowest states are too close to rank with confidence.", "The gap depends on the order: in r²SCAN and on the same k-points, another state, with opposed spins and no net moment, has a gap that is 0.20 eV wider.", "Without a U, the gap in r²SCAN of a compound with moments on an open d shell can be several times too narrow."]}, "run_times": {"this_property": ["HSE06 single point with band energies (8 atoms, 75 k-points, bands at 5 k-points, spin-polarised): 21 s on 16 vCPUs (Intel Xeon).", "r²SCAN single point with independent-particle optics (8 atoms, 360 k-points, 180-point k-mesh for the optics, 69 bands, k·p interpolation between the k-points, spin-polarised): 20 s on 16 vCPUs (AMD EPYC).", "r²SCAN single point with independent-particle optics (8 atoms, 360 k-points, 1 k-point for the optics, 25 empty bands, spin-polarised): 16 s on 16 vCPUs (AMD EPYC).", "Together these used 15 vCPU-minutes."]}}